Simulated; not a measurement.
{"formula": "Y3ScGe2C", "space_group": "Immm", "property": "Bader charges", "method": {"name": "r²SCAN, with Bader's analysis of the density", "program": "our DFT code", "known_error": "In our tests on over 100 crystals, our DFT code's and VASP's mean charges of an element differed by 0.01 e in the median, and by about 0.3 e at most, in perchlorates, where our DFT code's match a calculation with all the electrons."}, "notes": ["Sites are numbered by element in the order of the structure's list, and are given only where an element's atoms differ by 0.05 e or more.", "A Bader charge is not an oxidation state: in a salt it's usually smaller, and in an alloy it also counts how the atoms share the space.", "Our own script averages the atoms' charges, and gives any maximum of the density on a bond between two like atoms of a non-metal or metalloid to those atoms.", "Electrons between the atoms, as in an electride, count as an atom's unless the density has a maximum there."], "structure": {"cell": {"a": 4.434, "b": 4.639, "c": 15.172}, "sites": [["Y", "2a", 0, 0, 0], ["Y", "4j", 0.5, 0, 0.3334], ["Sc", "2c", 0.5, 0.5, 0], ["Ge", "4j", 0.5, 0, 0.1367], ["C", "2d", 0.5, 0, 0.5]], "relaxed_in": "r²SCAN", "starting_structure": "a calculated one from the Alexandria database"}, "values": {"mean_charges_e": {"Y": 1.7, "Sc": 1.58, "Ge": -2.22, "C": -2.25}, "charges_of_unlike_sites_e": {"Y1": 1.65, "Y2": 1.72}, "mean_basin_volumes_Å3": {"Y": 16.6, "Sc": 11.3, "Ge": 38.9, "C": 17.0}}, "ground_state": {"method": "r²SCAN", "program": "our DFT code", "energy_above_hull_meV_per_atom": 33, "magnetic_order": "none"}, "run_times": {"this_property": ["Our DFT code, r²SCAN single point with Bader charges (7 atoms, 576 k-points): 18 s on 4 vCPUs (AMD EPYC)."]}}